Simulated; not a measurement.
{"step": "SiH2* → SiH* + H*", "face": "MnP-type RhSi(011)", "about": "Part of a network of reactions for the thermal atomic layer deposition of RhSi on itself. The slab was cut from the crystal at rev-vdW-DF2's lattice (a = 5.570, b = 3.107, c = 6.393 Å), and is 7.0 Å thick, with its lowest 50% of atoms held and Si outermost. In rev-vdW-DF2 it had the lowest surface energy of 38 endings of 9 low-index faces that aren't polar, each in its smallest cell, at chemical potentials midway between those of the film's equilibria with its two neighbouring solids. In rev-vdW-DF2's tests of this slab with Cl, CO and an adatom, a finer k-mesh than the energies' moved an energy of adsorption by up to 0.02 eV (1.2%), and more held layers by 0.05 eV (3.8%), where the percentages are of those energies' mean size. The film is taken to be this form of the crystal, though it may grow in another, or be amorphous.", "method": "Plane-wave PAW DFT in our DFT code. rev-vdW-DF2 made the structures and vibrations, from starts that learned potentials proposed, and r²SCAN+rVV10, optB88-vdW and RPBE are single points on those structures. optB88-vdW is close kin to rev-vdW-DF2, so their agreement shows little, and RPBE has no dispersion, so it binds large fragments too weakly. A star marks what is adsorbed. Each fragment is alone in its cell on a clean face, where a film that grows is crowded and rough. Energies are electronic, with no zero-point energy unless they say so. The slab is Rh48Si48, with its lowest 48 atoms held, in a cell of 1.58 nm² by 22.5 Å, with a dipole correction. Its k-mesh is 2×2 shifted for structures and 2×2 shifted for energies, which are extrapolated from a Gaussian smearing of 0.2 eV. Each energy had a search for lower electronic states. rev-vdW-DF2's also tested for a magnet, and the other methods have spin only where it found one. Wavenumbers are with the slab held still, so by the reduced mass the stretch of a bond to one of its atoms is too low, by up to about half where that atom is much the lighter. Reactants and products are each at their lowest found, and apart, from runs that aren't among those timed here. Atoms count as bonded within 1.22 times the sum of their covalent radii plus 0.1 Å, and hollows of different stacking aren't told apart.", "search": "The learned potential PET-MAD began 18 scans and 40 guesses with the bonds half made, and refined the lowest, which it also tried at 24 other places. Another learned potential climbed from 32 copies of the lowest tops. DFT tried 4 of the lowest paths, and a lower one may exist. Moves between sites and conformers are taken to be faster than the step. One calculator jumped between all these structures, which is the likely cause of any warning on its trajectory's energy.", "known_errors": ["Against 15 barriers of small molecules on Ru, Rh, Ir and NiAl, derived from measurements (three are those of functionals that match molecular beams, one of them RPBE), the mean absolute error was 0.41 eV (46% of the mean size) in rev-vdW-DF2, 0.50 (55%) in r²SCAN+rVV10, 0.35 (39%) in optB88-vdW and 0.16 (18%) in RPBE. On average rev-vdW-DF2 put the 7 from the gas 0.56 eV (77%) too low, the 5 splittings on the surface 0.29 eV (31%) too low and the 3 recombinations 0.28 eV (22%) too high. In rev-vdW-DF2, 29 differences between them of over 0.2 eV (0.87 on average) were 58% off, and 86% had the right sign. So rev-vdW-DF2 missed our pass mark (0.2 eV and 25%, with differences under 50% off and 85% right in sign). RPBE met it. Trends between faces are barely tested. No measured case had a halogen, a precursor or a large ligand, or was on Mo or a silicide.", "A random 162 steps were searched again on PET-MAD alone, about three times as hard and from another seed. In rev-vdW-DF2 its top was over 0.1 eV lower (about 14% of a typical barrier) in 24, and that much higher in 11. Only 10 of the lower ones were converged saddles that lead to the products, and those were at most 0.5 eV lower.", "As a test of the program alone, VASP made r²SCAN+rVV10 single points on the same structures for 1099 steps of smaller fragments without spin. Its barriers differed from our DFT code's by a mean 0.004 eV (0.6% of their mean size), and by at most 0.03."], "outcome": "The top is a saddle that was converged on DFT's forces, with a negative curvature along its mode. DFT relaxations from its two sides gave the structures before and after it. Those could stop at 0.05 eV/Å, so either may be a shelf and no true minimum.", "top_above_the_reactants_eV": {"rev-vdW-DF2": 0.46, "r²SCAN+rVV10": 0.49, "optB88-vdW": 0.52, "RPBE": 0.36, "range": "0.16 eV, 35% of their mean size (0.06 eV without RPBE)"}, "reaction_energy_eV": {"rev-vdW-DF2": 0.03, "r²SCAN+rVV10": 0.0, "optB88-vdW": 0.04, "RPBE": -0.13, "range": "0.17 eV, of values near zero (0.04 eV without RPBE)", "signs": "differ, but only by RPBE's"}, "rates": {"about": "By transition-state theory, at kT/h over the highest in free energy of the top and the two sides, with no tunnelling, diffusion or count of equivalent paths. Where two fragments meet, a constant is per site, and is to be multiplied by both coverages. The adsorbate's atoms vibrate harmonically on a rigid slab, with imaginary modes and those under 50 cm⁻¹ raised to that, which understates the entropy of what is loosely bound.", "°C": [200, 300, 400], "forward": {"rev-vdW-DF2_zero_point_change_to_the_top_eV": -0.06, "rev-vdW-DF2_prefactor_over_the_top_at_300_°C_per_s": "2.8e+12", "log10_rate_constant_per_s": {"rev-vdW-DF2": [8.1, 8.9, 9.5], "r²SCAN+rVV10": [7.8, 8.7, 9.3], "optB88-vdW": [7.4, 8.3, 9.0], "RPBE": [9.2, 9.8, 10.2], "range": [1.8, 1.5, 1.2], "range_without_RPBE": [0.7, 0.6, 0.5]}}, "backward": {"rev-vdW-DF2_zero_point_change_to_the_top_eV": -0.03, "rev-vdW-DF2_prefactor_over_the_top_at_300_°C_per_s": "5.1e+12", "log10_rate_constant_per_s": {"rev-vdW-DF2": [8.5, 9.2, 9.8], "r²SCAN+rVV10": [7.9, 8.7, 9.3], "optB88-vdW": [7.8, 8.7, 9.3], "RPBE": [7.8, 8.7, 9.3], "range": [0.7, 0.5, 0.5], "range_without_RPBE": [0.7, 0.5, 0.5]}}}, "in_rev-vdW-DF2": {"apart": {"SiH2*": "Si to 2 Rh", "H*": "H to 1 Si", "SiH*": "Si to 4 Rh and 2 Si"}, "along_the_path": {"before": {"eV_against_the_top_on_the_structures_mesh": -0.43, "parting_Si1–H3_Å": 1.5, "bonded": "Si to 2 Rh"}, "top": {"eV_against_the_top_on_the_structures_mesh": 0.0, "parting_Si1–H3_Å": 1.71, "bonded": "Si to 3 Rh and 2 Si; H to 1 Rh"}, "after": {"eV_against_the_top_on_the_structures_mesh": -0.13, "parting_Si1–H3_Å": 3.31, "bonded": "Si to 3 Rh and 2 Si; H to 1 Rh and 1 Si"}}, "at_the_top": {"bonds_to_the_slab_Å": {"Si1–Rh(s)": [2.45, 2.58, 2.65], "Si1–Si(s)": [2.55, 2.65], "H3–Rh(s)": [1.75]}, "own_bonds_Å": {"Si1–H2": 1.5, "Si1–H3": 1.71}, "bader_charge_e": 0.26, "bader_charges_e": {"Si1": 1.3, "H2": -0.61, "H3": -0.43}, "work_function_eV": {"clean": 4.84, "with_it": 4.78}, "d_band_centre_of_the_bonded_atoms_when_clean_eV": -2.07, "largest_move_of_a_slab_atom_Å": 0.24, "wavenumbers_cm-1": "58 170 260 392 459 546 1019 1394 2057", "structure_Å": "Si1 0.00 0.00 1.05; H2 -0.03 -0.42 2.49; H3 1.36 1.01 1.25; Si(s) -0.04 0.57 -1.54; Rh(s) 0.62 -1.64 -0.66; Rh(s) -1.95 -0.64 -0.52; Rh(s) 2.09 0.87 -0.34; Si(s) -1.72 1.68 0.19"}}, "doubts": ["Some of these results are doubtful; see the notes after them."], "notes_on_the_results": {"doubts": ["On a rigid slab the saddle has no imaginary mode, so its lowest one is left out of the rates."]}, "run_times": ["a search for a fragment's poses with the learned potential PET-MAD (99 atoms): 175 s on 16 vCPUs (AMD EPYC).", "a search for a step's saddles with the learned potential PET-MAD (99 atoms): 688 s on 16 vCPUs (Intel Xeon).", "rev-vdW-DF2 search for a saddle and its ends in our DFT code, with the learned potential PET-MAD choosing the steps, 2 runs (99 atoms): 1,010 to 1,399 s each on 16 vCPUs (AMD EPYC).", "rev-vdW-DF2 relaxation of a slab in our DFT code (96 atoms): 34 s on 16 vCPUs (AMD EPYC).", "rev-vdW-DF2 single point on a slab in our DFT code, with a search for lower electronic states, 3 runs (96 to 99 atoms): 20 to 432 s each on 16 vCPUs (AMD EPYC).", "r²SCAN+rVV10 single point on a slab in our DFT code, with a search for lower electronic states, 2 runs (96 to 99 atoms): 98 to 183 s each on 16 vCPUs (AMD EPYC).", "optB88-vdW single point on a slab in our DFT code, with a search for lower electronic states, 2 runs (96 to 99 atoms): 34 to 37 s each on 16 vCPUs (AMD EPYC).", "RPBE single point on a slab in our DFT code, with a search for lower electronic states, 2 runs (96 to 99 atoms): 19 to 31 s each on 16 vCPUs (AMD EPYC).", "searches for saddles and their ends with a learned potential, and not DFT (99 atoms): 14 s on one shared H100.", "rev-vdW-DF2 force constants of an adsorbate by finite differences in our DFT code (99 atoms): 367 s on 16 vCPUs (AMD EPYC)."]}